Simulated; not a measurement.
{"formula": "C20H10Cl2N2O2", "space_group": "P-1", "property": "orbital make-up of the electronic states", "method": {"name": "r²SCAN+rVV10, with Löwdin's projections of the states", "program": "our DFT code", "known_error": "In our tests on 61 crystals, our DFT code and VASP agreed within 0.05 eV on a centre and 1 point on a share nine times in ten, but another choice of orbitals often changes a share by 10 to 60% of itself, and typically moves a centre by 0.1 eV, or by 0.3 for an early metal's d and 0.7 for a metal's p."}, "notes": ["Our DFT code projects the states on free atoms' orbitals, made orthogonal by Löwdin's method, and our own script averages over energy, so counts and shares are approximate.", "A shell's centre is the mean energy of the middle 80% of its filled states, over all its element's atoms, and its marks are the means around their 10% and 90% points. Its count includes its share of the bonds, so a formally empty shell has one too.", "Energies are from the valence-band top, and states are counted down to −12 eV. A shell may have gaps between its marks, so its centre is a mean and needn't be a level. Weight in a distant band can pull a mark far out, and the centre too.", "The shares of the highest filled and the lowest empty state are means over any states that are degenerate with them. Those within 0.3 eV can differ, since a flatter band nearby can outweigh that state.", "The rest of the states lies in shells that aren't named, such as most elements' outer s, or in no orbital, as between the atoms."], "caution": "Some of these results are doubtful; see the notes after them.", "values": {"filled_shells": {"C 2p": {"electrons_per_atom": 2.6, "centre_eV": -5.68, "lower_mark_eV": -10.0, "upper_mark_eV": -1.7}, "H 1s": {"electrons_per_atom": 0.6, "centre_eV": -6.96, "lower_mark_eV": -10.8, "upper_mark_eV": -4.2}, "O 2p": {"electrons_per_atom": 4.7, "centre_eV": -3.73, "lower_mark_eV": -7.3, "upper_mark_eV": -1.4}, "N 2p": {"electrons_per_atom": 3.5, "centre_eV": -6.64, "lower_mark_eV": -10.7, "upper_mark_eV": -1.3}, "Cl 3p": {"electrons_per_atom": 5.1, "centre_eV": -3.84, "lower_mark_eV": -7.2, "upper_mark_eV": -2.2}}, "shares_within_0.3_eV_of_the_valence_band_top_percent": {"C 2p": 61, "N 2p": 25, "O 2p": 8, "Cl 3p": 5, "the rest": 1}, "shares_within_0.3_eV_of_the_conduction_band_bottom_percent": {"C 2p": 76, "O 2p": 15, "N 2p": 4, "the rest": 4}, "shares_of_the_highest_filled_state_percent": {"C 2p": 58, "N 2p": 27, "O 2p": 10, "Cl 3p": 3, "the rest": 1}, "shares_of_the_lowest_empty_state_percent": {"C 2p": 76, "O 2p": 17, "N 2p": 3, "the rest": 3}}, "structure": {"cell": {"a": 3.719, "b": 6.311, "c": 15.644, "alpha": 94.48, "beta": 90.81, "gamma": 99.06}, "sites": [["C", "2i", 0.0322, 0.3788, 0.0703], ["C", "2i", 0.0686, 0.2527, 0.1435], ["C", "2i", 0.1576, 0.7167, 0.0036], ["C", "2i", 0.1942, 0.599, 0.0738], ["C", "2i", 0.302, 0.4205, 0.643], ["C", "2i", 0.2882, 0.3639, 0.2157], ["C", "2i", 0.3608, 0.31, 0.7128], ["C", "2i", 0.3536, 0.2533, 0.2873], ["C", "2i", 0.4432, 0.6407, 0.644], ["C", "2i", 0.4379, 0.5839, 0.215], ["H", "2i", 0.146, 0.3399, 0.5876], ["H", "2i", 0.2519, 0.1405, 0.7137], ["H", "2i", 0.2426, 0.0841, 0.2865], ["H", "2i", 0.2725, 0.8857, 0.0061], ["H", "2i", 0.5214, 0.8471, 0.1444], ["O", "2i", 0.0781, 0.9388, 0.8564], ["N", "2i", 0.3853, 0.6936, 0.1458], ["Cl", "2i", 0.3554, 0.7811, 0.5569]], "relaxed_in": "r²SCAN+rVV10", "starting_structure": "a measured one from the Crystallography Open Database"}, "ground_state": {"method": "r²SCAN+rVV10", "program": "our DFT code", "energy_above_hull_meV_per_atom": 247, "magnetic_order": "none"}, "notes_on_the_results": {"notes": ["What a shell has below the lowest energy that is counted, as in the 2s bands of N, O and F, is left out, so its count can be short. That limit may run through a band here, so the marks and centres of C 2p, H 1s and N 2p may depend on it.", "The remaining notes are on the crystal's structure and ground state.", "In our tests on crystals of molecules, so narrow a gap in r²SCAN+rVV10 was typically 25 to 40% narrower than HSE06's, which may itself be too narrow."]}, "run_times": {"this_property": ["Our DFT code, r²SCAN+rVV10 single point with density of states (36 atoms, 84 k-points, 540-point k-mesh for the density of states): 1.8 min on 16 vCPUs (Intel Xeon)."]}}